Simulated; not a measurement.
{"formula": "Hf3Pd2PtAl3", "space_group": "P-6", "property": "electric field gradients and quadrupole couplings", "method": {"name": "r²SCAN", "program": "our DFT code", "known_error": "These runs use's own PAW data, which differ from the ground state's."}, "notes": ["The gradients are for atoms at rest. Vzz is the tensor's principal value of largest size. A coupling is the size of eQVzz/h, for the isotope's tabulated quadrupole moment Q (Stone, IAEA, INDC(NDS)-0833, 2021). A site's number counts its element's sites in the structure's order.", "Spin–orbit coupling is left out, which can move the gradients at and beside Hf and Pt. In our tests it moved some heavy elements' by next to nothing, and Bi's in Bi₂Se₃ by over half.", "We haven't compared a gradient at Pt with measurement, so the known error doesn't cover it."], "structure": {"cell": {"a": 7.126, "c": 7.082}, "sites": [["Hf", "3j", 0.0208, 0.4161, 0], ["Hf", "3k", 0.4191, 0.0244, 0.5], ["Pd", "1a", 0, 0, 0], ["Pd", "1b", 0, 0, 0.5], ["Pd", "2h", "1/3", "2/3", 0.2811], ["Pt", "2i", "2/3", "1/3", 0.2187], ["Al", "6l", 0.0015, 0.743, 0.2497]], "relaxed_in": "r²SCAN", "starting_structure": "a guess, made by putting other elements into another crystal's structure, and relaxing or resizing it with learned potentials"}, "values": {"sites": {"Hf1": {"Vzz_1e21_V_per_m2": 15.6, "asymmetry": 0.79, "isotope": "177Hf", "quadrupole_coupling_size_MHz": 1271, "highest_NQR_line_MHz": 254}, "Hf2": {"Vzz_1e21_V_per_m2": 14.1, "asymmetry": 0.38, "isotope": "177Hf", "quadrupole_coupling_size_MHz": 1151, "highest_NQR_line_MHz": 243}, "Pd1": {"Vzz_1e21_V_per_m2": 8.36, "asymmetry": 0.0, "isotope": "105Pd", "quadrupole_coupling_size_MHz": 133, "highest_NQR_line_MHz": 40.0}, "Pd2": {"Vzz_1e21_V_per_m2": 7.56, "asymmetry": 0.0, "isotope": "105Pd", "quadrupole_coupling_size_MHz": 121, "highest_NQR_line_MHz": 36.2}, "Pd3": {"Vzz_1e21_V_per_m2": 5.55, "asymmetry": 0.0, "isotope": "105Pd", "quadrupole_coupling_size_MHz": 88.5, "highest_NQR_line_MHz": 26.5}, "Pt": {"Vzz_1e21_V_per_m2": 9.57, "asymmetry": 0.0, "Vzz_axis": "along c"}, "Al": {"Vzz_1e21_V_per_m2": 1.09, "asymmetry": 0.67, "isotope": "27Al", "quadrupole_coupling_size_MHz": 3.86, "highest_NQR_line_MHz": 1.08}}}, "ground_state": {"method": "r²SCAN", "program": "our DFT code", "energy_above_hull_meV_per_atom": 0, "magnetic_order": "none"}, "notes_on_the_results": {"notes": ["By Löwdin's projections in our DFT code, Pt's d orbitals hold 8.82 electrons, and dxy + dx²−y² − (dxz + dyz)/2 − dz² is 0.00, with z along the axis of Vzz. These counts move charge from anions to cations, so they compare only between sites with like neighbours, and to about 0.03 electron. A positive imbalance makes Vzz more positive, but uneven p orbitals, which aren't counted, often outweigh it.", "The gradient at Pd1, Pd2, Pd3 and Pt is what is left of large parts that cancel. In our repeats of gradients over 0.3 × 10²¹ V/m² that passed our other checks, our DFT code's and VASP's sizes differed by over a quarter at 3 of 36 sites of Pd.", "At Hf1, Hf2, Pd1, Pd2, Pd3 and Al, a coarser mesh of k-points may change the gradient by up to a quarter, or by 0.04 × 10²¹ V/m² where it is small."]}, "run_times": {"this_property": ["Our DFT code, r²SCAN single point with electric field gradients (18 atoms, 9×9×9 k-mesh): 3.7 min on 4 vCPUs (Intel Xeon).", "Our DFT code, r²SCAN single point with electric field gradients on a coarser k-mesh as a check (18 atoms, 7×7×7 k-mesh): 2.6 min on 4 vCPUs (Intel Xeon).", "Our DFT code, r²SCAN single point (18 atoms, 7×7×7 k-mesh): 17 s on 16 vCPUs (AMD EPYC).", "Together these used 30 vCPU-minutes."]}}